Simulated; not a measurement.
{"formula": "Ta3Be2B4", "space_group": "C2/m", "property": "Bader charges", "method": {"name": "r²SCAN, with Bader's analysis of the density", "program": "our DFT code", "known_error": "In our tests on over 100 crystals, our DFT code's and VASP's mean charges of an element differed by 0.01 e in the median, and by about 0.3 e at most, in perchlorates, where our DFT code's match a calculation with all the electrons."}, "notes": ["Sites are numbered by element in the order of the structure's list, and are given only where an element's atoms differ by 0.05 e or more.", "A Bader charge is not an oxidation state: in a salt it's usually smaller, and in an alloy it also counts how the atoms share the space.", "Our own script averages the atoms' charges, and gives any maximum of the density on a bond between two like atoms of a non-metal or metalloid to those atoms.", "Electrons between the atoms, as in an electride, count as an atom's unless the density has a maximum there.", "The values leave out spin–orbit coupling."], "structure": {"cell": {"a": 8.544, "b": 3.188, "c": 6.426, "beta": 100.15}, "sites": [["Ta", "2a", 0, 0, 0], ["Ta", "4i", 0.3337, 0, 0.3314], ["Be", "4i", 0.3889, 0, 0.7234], ["B", "4i", 0.053, 0, 0.3936], ["B", "4i", 0.2764, 0, 0.9497]], "relaxed_in": "r²SCAN", "starting_structure": "a calculated one from the Alexandria database"}, "values": {"mean_charges_e": {"Ta": 1.37, "Be": 1.41, "B": -1.73}, "charges_of_unlike_sites_e": {"B1": -2.04, "B2": -1.42}, "mean_basin_volumes_Å3": {"Ta": 12.3, "Be": 2.1, "B": 11.3}}, "ground_state": {"method": "r²SCAN", "program": "our DFT code", "energy_above_hull_meV_per_atom": 0, "magnetic_order": "none"}, "run_times": {"this_property": ["Our DFT code, r²SCAN single point with Bader charges (9 atoms, 1,176 k-points): 10 s on 16 vCPUs (Intel Xeon)."]}}